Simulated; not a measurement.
{"formula": "K2TlNbO4", "space_group": "Fmm2", "property": "relaxed structure and formation energy", "method": {"name": "r²SCAN", "program": "our DFT code", "known_error": "On oxides and halides in our tests, it missed measured formation enthalpies by 0.07 eV per atom and volumes by 1% on average. Its competing phases and elements may have used any of our builds. Put on one zero, their energies agreed within 0.13 meV per atom in nine of ten, but about one magnetic run in fifty ended in another state."}, "notes": ["The values with spin–orbit coupling rest on a further run, with no atom moved. All the others leave it out. In our tests on six compounds, our DFT code and VASP differed by 0.01 eV per atom on average in the coupling's effect on the formation energy.", "The hull is built from a list of measured and predicted phases of these elements, in the same method. Most of those were relaxed by a learned potential and then loosely by DFT, which in a few left the potential's cell as it was.", "In our tests the cohesive energies of 22 transition metals missed by 0.4 eV per atom on average, and a compound carries its elements' errors in proportion.", "Without spin–orbit coupling, which lowers free atoms of Tl, Pb, Bi and Po, the cohesive energy is too high.", "A label such as O1 counts that element's sites, in the structure's order.", "The formation energy is relative to bcc K, hcp Tl, bcc Nb and O₂ molecules.", "Our list of phases has no other structure of this formula, so none was compared.", "In a wide-gap oxide of Ti, V, Nb, Ta, Mo or W, the gap in r²SCAN is typically 0 to 15% below the measured edge of absorption, by our tests.", "With spin–orbit coupling a gap in r²SCAN is usually too narrow, so it needn't be nearer the real one than the gap without."], "structure": {"cell": {"a": 7.421, "b": 8.495, "c": 10.918}, "sites": [["K", "8b", 0.25, 0.25, 0], ["Tl", "4a", 0, 0, 0.2266], ["Nb", "4a", 0, 0, 0.7578], ["O", "8c", 0, 0.1772, 0.6604], ["O", "8d", 0.2064, 0, 0.8566]], "relaxed_in": "r²SCAN", "before_relaxation": {"source": "a calculated one from the Alexandria database", "space_group": "Fmm2", "cell": {"a": 8.051, "b": 8.307, "c": 10.932}, "sites": [["K", "8b", 0.25, 0.25, 0], ["Tl", "4a", 0, 0, 0.2445], ["Nb", "4a", 0, 0, 0.7518], ["O", "8c", 0, 0.1851, 0.6522], ["O", "8d", 0.1916, 0, 0.8519]]}}, "values": {"formation_energy_eV_per_atom": -2.118, "energy_above_hull_meV_per_atom": 71, "cohesive_energy_eV_per_atom": 4.81, "band_gap_eV": 3.23, "gap_is_direct": false, "least_direct_gap_eV": 3.72, "density_g_per_cm3": 4.24, "volume_Å3_per_atom": 21.51, "magnetic_order": "none", "formation_energy_with_spin_orbit_eV_per_atom": -2.098, "band_gap_with_spin_orbit_eV": 2.98, "least_direct_gap_with_spin_orbit_eV": 3.42, "dimensions_of_bonding": 3, "is_polar": true, "nearest_neighbours_Å": {"Nb–O": 1.84, "Tl–O": 2.6, "K–O": 2.63}, "neighbours": {"K": "4 O (2 at 2.63 and 2 at 2.66 Å) [KO₄ tetrahedron, angles 96 to 120°]", "Tl": "4 O (2 at 2.60 and 2 at 2.84 Å) [TlO₄, with angles of 98, 114 and 150°]", "Nb": "4 O (2 at 1.84 and 2 at 1.87 Å) [NbO₄ tetrahedron]", "O1": "1 Nb at 1.84 Å, 2 K at 2.63 Å and 1 Tl at 2.84 Å", "O2": "1 Nb at 1.87 Å, 1 Tl at 2.60 Å and 2 K at 2.66 Å"}, "shortest_distances_of_other_pairs_Å": {"K–K": 3.71, "Tl–Nb": 3.73, "K–Tl": 3.75, "K–Nb": 3.87}, "lowest_mixture_of_other_formulas": [{"formula": "K3NbO4", "space_group": "P-1", "share_of_atoms": 0.5, "formation_energy_eV_per_atom": -2.393, "structure_is_by_analogy": true}, {"formula": "KNbO3", "space_group": "R3m", "share_of_atoms": 0.312, "formation_energy_eV_per_atom": -2.777, "structure_is_from": "the Materials Project"}, {"formula": "Tl2O", "space_group": "R-3m", "share_of_atoms": 0.188, "formation_energy_eV_per_atom": -0.664, "structure_is_from": "the Materials Project"}], "energy_above_that_mixture_meV_per_atom": 71}, "notes_on_the_results": {"notes": ["DFT reaches this structure both by itself and after a learned potential has taken the relaxation's first steps. No distortion of lower symmetry was looked for, except any that an order of spins or orbitals brings, so the crystal may be unstable against one.", "Through its 4 O, Tl shares corners with 4 Nb. Through its 4 O, Nb shares corners with 4 Tl. That count leaves out K.", "No moments survive from a start with parallel spins.", "The band gap is indirect, from the zone-boundary point k = (1, 0, 0) to the zone-boundary point k = (0, 0, 1). The least direct gap lies at the zone-boundary point k = (0.5, 0.5, 0.5). Here k is in the reciprocal axes of the conventional cell."]}, "run_times": {"relaxation_and_ground_state": ["The learned potential PET-MAD, first guess at the structure, which DFT may not use (8 atoms): 13 s on 4 vCPUs (AMD EPYC).", "Our DFT code, r²SCAN single point, 4 runs (8 atoms): from 8 s (45 k-points) to 16 s (245 k-points) on 4 vCPUs (Intel Xeon), summing to 50 s.", "Our DFT code, r²SCAN relaxation, 3 runs (8 atoms): from 8 s (45 k-points, 2 steps) to 21 s (4×4×4 k-mesh, 6 steps) on 4 vCPUs (Intel Xeon), summing to 47 s.", "Our DFT code, r²SCAN single point with band energies, 2 runs (8 atoms, 4×4×4 k-mesh): 14 s (bands at 15 k-points) and 17 s (bands at 64 k-points) on 4 vCPUs (Intel Xeon).", "Our DFT code, r²SCAN+SOC single point with band energies (8 atoms, 45 k-points, bands at 11 k-points): 20 s on 4 vCPUs (Intel Xeon).", "Our DFT code, r²SCAN+SOC single point with band energies (8 atoms, 45 k-points, with a search for the band edges over many further k-points): 15 s on 16 vCPUs (Intel Xeon).", "Together these used 15 vCPU-minutes."]}}